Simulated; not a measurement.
{"formula": "Pa6P2Te3S", "space_group": "C2/m", "property": "electric field gradients and quadrupole couplings", "method": {"name": "r²SCAN+rVV10", "program": "dft", "known_error": "In our tests on 74 crystals, 83 quadrupole couplings of various elements lay typically 10% from the measured ones, and within 25% four times in five, though small ones can be far off."}, "notes": ["The gradients are for atoms at rest. Vzz is the tensor's principal value of largest size. A coupling is the size of eQVzz/h, for the isotope's tabulated quadrupole moment Q (Stone, IAEA, INDC(NDS)-0833, 2021). A site's number counts its element's sites in the structure's order.", "Spin–orbit coupling is left out, which can move the gradients at and beside Pa and Te. In our tests it moved some heavy elements' by next to nothing, and Bi's in Bi₂Se₃ by over half.", "The remaining notes are on the crystal's structure and ground state.", "Few compounds of Pa have been made, so a missing competing phase is likelier than usual.", "DFT can miss strong correlation in the 5f bands of protactinium, so the real states at the Fermi level may be quite different."], "caution": "Some of these results are doubtful; see the notes after them.", "values": {"sites": {"Pa1": {"Vzz_1e21_V_per_m2": null}, "Pa2": {"Vzz_1e21_V_per_m2": null}, "P": {"Vzz_1e21_V_per_m2": 0.65, "asymmetry": 0.04}, "Te1": {"Vzz_1e21_V_per_m2": 3.6, "asymmetry": 0.16}, "Te2": {"Vzz_1e21_V_per_m2": 3.55, "asymmetry": 0.11}, "S": {"Vzz_1e21_V_per_m2": 0.23, "asymmetry": 0.17, "Vzz_axis": "at 51° to its shortest bond (to Pa)", "isotope": "33S", "quadrupole_coupling_size_MHz": 0.394, "highest_NQR_line_MHz": 0.198}}}, "structure": {"cell": {"a": 7.01, "b": 12.153, "c": 7.373, "beta": 108.51}, "sites": [["Pa", "4i", 0.236, 0, 0.2028], ["Pa", "8j", 0.233, 0.3339, 0.2015], ["P", "4g", 0, 0.1662, 0], ["Te", "2c", 0, 0, 0.5], ["Te", "4h", 0, 0.332, 0.5], ["S", "2b", 0, 0.5, 0]], "relaxed_in": "r²SCAN+rVV10", "starting_structure": "a calculated one from the Alexandria database"}, "ground_state": {"method": "r²SCAN+rVV10", "program": "dft", "energy_above_hull_meV_per_atom": 28, "magnetic_order": "none"}, "notes_on_the_results": {"notes": ["In 10²¹ V/m², Vzz comes out as +6.16 (asymmetry 0.68) at Pa1 and +5.93 (asymmetry 0.64) at Pa2. That isn't given as a value, since the f shell may be partly filled, and this calculation can't be relied on for which of its orbitals are filled.", "By Löwdin's projections, S's p orbital along the axis of Vzz holds 1.40 electrons, and the two across it 1.37 each on average. These counts move charge from anions to cations, so they compare only between sites with like neighbours, and to about 0.03 electron. In our tests an imbalance of under 0.2 electron followed the gradient poorly.", "At P, Te1 and Te2, a coarser mesh of k-points may change the gradient by up to a quarter, or by 0.04 × 10²¹ V/m² where it is small."]}, "run_times": {"this_property": ["r²SCAN+rVV10 single point with electric field gradients, 2 runs (12 atoms): 49 s (288 k-points) and 1.9 min (648 k-points) on 16 vCPUs (Intel Xeon).", "r²SCAN+rVV10 single point (12 atoms, 288 k-points): 78 s on 16 vCPUs (Intel Xeon).", "Together these used 65 vCPU-minutes."]}}